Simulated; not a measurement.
{"formula": "Ta4SiP", "space_group": "P4/mcc", "property": "Bader charges", "method": {"name": "r²SCAN, with Bader's analysis of the density", "program": "our DFT code", "known_error": "In our tests on over 100 crystals, our DFT code's and VASP's mean charges of an element differed by 0.01 e in the median, and by about 0.3 e at most, in perchlorates, where our DFT code's match a calculation with all the electrons."}, "notes": ["A Bader charge is not an oxidation state: in a salt it's usually smaller, and in an alloy it also counts how the atoms share the space.", "Our own script averages the atoms' charges, and gives any maximum of the density on a bond between two like atoms of a non-metal or metalloid to those atoms.", "Electrons between the atoms, as in an electride, count as an atom's unless the density has a maximum there.", "The values leave out spin–orbit coupling."], "structure": {"cell": {"a": 6.069, "c": 5.118}, "sites": [["Ta", "8m", 0.1689, 0.3391, 0], ["Si", "2a", 0, 0, 0.25], ["P", "2c", 0.5, 0.5, 0.25]], "relaxed_in": "r²SCAN", "starting_structure": "a calculated one from the Alexandria database"}, "values": {"mean_charges_e": {"Ta": 0.73, "Si": -1.33, "P": -1.59}, "mean_basin_volumes_Å3": {"Ta": 15.6, "Si": 16.1, "P": 15.8}}, "ground_state": {"method": "r²SCAN", "program": "our DFT code", "energy_above_hull_meV_per_atom": 71, "magnetic_order": "none"}, "run_times": {"this_property": ["Our DFT code, r²SCAN single point with Bader charges (12 atoms, 448 k-points): 49 s on 4 vCPUs (AMD EPYC)."]}}